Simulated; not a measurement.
{"formula": "TlHgCl3", "space_group": "Pnma", "property": "relaxed structure and ground state", "method": {"name": "revPBE+D3", "program": "dft", "in_general": "The crystal is relaxed with density functional theory in a plane-wave PAW code, using revPBE+D3, with spin. That is revPBE, a GGA functional, with the D3(BJ) correction for dispersion forces. DFT starts from a learned potential's guess (PET-MAD or PET-OMat) where that lies near the starting structure, and from the starting structure too where the guess goes far. A few collinear magnetic orders are tried wherever a moment survives, and the relaxation keeps the starting symmetry unless such an order lowers it. All this is at 0 K, for perfectly ordered crystals, without zero-point energy, spin–orbit coupling or a Hubbard U.", "caveats": ["Spin–orbit coupling, which is left out, may narrow this gap. In our tests on 202 insulators with thallium, pooled over methods from PBE and r²SCAN to hybrids and G₀W₀, it took 0.15 eV off the gap in the median, and up to 1.0."]}, "caution": "Some of these results are doubtful; see the notes after them.", "structure": {"cell": {"a": 9.373, "b": 4.425, "c": 14.874}, "sites": [["Tl", "4c", 0.0558, 0.25, 0.1707], ["Hg", "4c", 0.3333, 0.25, 0.9523], ["Cl", "4c", 0.2367, 0.25, 0.8], ["Cl", "4c", 0.3329, 0.25, 0.5084], ["Cl", "4c", 0.4548, 0.25, 0.0988]], "relaxed_in": "revPBE+D3", "starting_structure": "a calculated one from the Materials Project", "before_relaxation": {"space_group": "Pnma", "cell": {"a": 9.248, "b": 4.37, "c": 14.073}, "sites": [["Tl", "4c", 0.048, 0.25, 0.1662], ["Hg", "4c", 0.3273, 0.25, 0.9534], ["Cl", "4c", 0.2277, 0.25, 0.7953], ["Cl", "4c", 0.3445, 0.25, 0.5162], ["Cl", "4c", 0.4571, 0.25, 0.1034]]}}, "values": {"volume_Å3_per_atom": 30.84, "density_g_per_cm3": 5.51, "formation_energy_eV_per_atom": -0.964, "band_gap_eV": 2.78, "least_direct_gap_eV": 2.83, "magnetic_order": "none"}, "notes_on_the_results": {"notes": ["Relaxed TlHgCl₃: space group Pnma, 20 atoms in the primitive cell, 30.84 Å³ per atom, 5.51 g/cm³", "Neighbours: Tl has 9 Cl at 3.39 to 3.89 Å. Hg has 6 Cl (2 at 2.44 to 2.46 and 4 at 2.83 to 3.07 Å, the nearest two 174° apart). Cl1 has 1 Hg at 2.44 Å and 4 Tl (2 at 3.52 and 2 at 3.55 Å). Cl2 has 2 Hg at 2.83 Å (103° apart) and 3 Tl (1 at 3.39 and 2 at 3.44 Å). Cl3 has 3 Hg (1 at 2.46 and 2 at 3.07 Å) and 2 Tl at 3.56 and 3.89 Å.", "Formation energy: −0.964 eV per atom, from hcp Tl (space group P6_3/mmc), bcc Hg (space group Im-3m; revPBE+D3 puts this form 12 meV per atom lower than α-Hg) and Cl₂ molecules.", "D3's coefficients for Tl aren't steady in this crystal. As its lengths go from 85% to 102%, their change moves D3's energy by 133 meV per atom, by the program s-dftd3. In our tests of HSE06+D3, crystals in which it moved by over 8 meV per atom typically came out 2% larger in volume than in r²SCAN+rVV10, and others 3% smaller. So this cell and its energy may be false.", "Magnetism: no moments survive from a start with parallel spins.", "Band gap (revPBE+D3): 2.78 eV, indirect, from a point near k = (0.44, 0, 0) to the zone-boundary point k = (0, 0, 0.5). The least direct gap is 2.83 eV, at a point near k = (0.33, 0, 0.33). Spin–orbit coupling, which is left out, may narrow this gap. In our tests on 202 insulators with thallium, pooled over methods from PBE and r²SCAN to hybrids and G₀W₀, it took 0.15 eV off the gap in the median, and up to 1.0. Here k is in the reciprocal axes of the conventional cell."], "on_the_method": {"caveats": ["D3's coefficients for Tl aren't steady in this crystal. As its lengths go from 85% to 102%, their change moves D3's energy by 133 meV per atom, by the program s-dftd3. In our tests of HSE06+D3, crystals in which it moved by over 8 meV per atom typically came out 2% larger in volume than in r²SCAN+rVV10, and others 3% smaller. So this cell and its energy may be false.", "D3's coefficients change steeply with this crystal's size, which may have given it a false cell, energy, modulus or magnetic order."]}}, "run_times": {"this_calculation": ["revPBE+D3 single point (20 atoms, 16 k-points, spin-polarised): 13 s on 4 vCPUs (AMD EPYC).", "revPBE+D3 relaxation (20 atoms, 16 k-points, 9 steps): 22 s on 4 vCPUs (AMD EPYC).", "revPBE+D3 relaxation (20 atoms, 72 k-points, 2 steps): 12 s on 16 vCPUs (Intel Xeon).", "revPBE+D3 single point with band energies (20 atoms, 16 k-points, bands at 46 k-points): 7 s on 16 vCPUs (AMD EPYC).", "revPBE+D3 single point with band energies, 2 runs (20 atoms, 16 k-points): 12 s (bands at 24 k-points) and 14 s (bands at 28 k-points) on 4 vCPUs (AMD EPYC).", "s-dftd3, D3 dispersion energies at several volumes (20 atoms): 1 s on 4 vCPUs (AMD EPYC).", "Together these used 9.2 vCPU-minutes."]}}